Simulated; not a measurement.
{"formula": "Ca2ZnSbP", "space_group": "P2_1/m", "property": "band gap under pressure", "method": {"name": "r²SCAN+rVV10, from cells of slightly less and more volume with the shape and atoms relaxed, at 0 K", "program": "dft", "known_error": "In our tests of r²SCAN on nine mostly stiff crystals without moments, the gap's dE/d ln V was on average 1.0 eV from the measured one and its dE/dP 7 meV per GPa, though a soft crystal's error per GPa can be many times that."}, "notes": ["The slopes leave out spin–orbit coupling, which can change them.", "The remaining notes are on the crystal's structure and ground state.", "Without spin–orbit coupling, a narrow gap in r²SCAN+rVV10 of a compound of Sb, Te, Hg or Tl can be too wide as well as too narrow."], "structure": {"cell": {"a": 7.346, "b": 4.26, "c": 8.745, "beta": 106.33}, "sites": [["Ca", "2e", 0.1788, 0.25, 0.3925], ["Ca", "2e", 0.2184, 0.25, 0.9718], ["Zn", "2e", 0.5114, 0.25, 0.734], ["Sb", "2e", 0.7028, 0.25, 0.3032], ["P", "2e", 0.8297, 0.25, 0.8224]], "relaxed_in": "r²SCAN+rVV10", "starting_structure": "a calculated one from the Alexandria database"}, "values": {"gap_slope_with_pressure_meV_per_GPa": -39.8, "gap_slope_with_log_volume_eV": 1.54, "least_direct_gap_slope_with_log_volume_eV": 2.26, "hydrostatic_bulk_modulus_GPa": 38.7}, "ground_state": {"method": "r²SCAN+rVV10", "program": "dft", "energy_above_hull_meV_per_atom": 44, "band_gap_eV": 0.6, "band_gap_with_spin_orbit_eV": 0.58, "magnetic_order": "none"}, "notes_on_the_results": {"notes": ["With 2% less and more volume (steps of 0.02 in ln V), and the shape and atoms relaxed, the pressure changes by +0.79 and −0.76 GPa, which is a bulk modulus of 38.7 GPa. Each 1% of volume changes a by 0.47%, b by 0.14% and c by 0.49%, and the angles too.", "The r²SCAN+rVV10 gap changes by −31 meV when squeezed and by +30 meV when stretched, so dE/d ln V is 1.54 eV and dE/dP is −39.8 meV per GPa.", "The least direct gap changes by −47 meV when squeezed and by +44 meV when stretched, so its dE/d ln V is 2.26 eV and its dE/dP is −58.5 meV per GPa."]}, "run_times": {"this_property": ["r²SCAN+rVV10 relaxation in a fixed cell, 9 runs (10 atoms, 150 k-points): from 13 s (3 steps) to 20 s (5 steps) on 16 vCPUs (AMD EPYC), summing to 2.4 min.", "r²SCAN+rVV10 single point with band energies, 3 runs (10 atoms, 96 k-points): from 8 s (bands at 49 k-points) to 9 s (bands at 63 k-points) on 16 vCPUs (AMD EPYC), summing to 26 s.", "Together these used 45 vCPU-minutes."]}}